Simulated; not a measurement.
{"formula": "MgIr6Al5", "space_group": "Immm", "property": "electric field gradients and quadrupole couplings", "method": {"name": "r²SCAN", "program": "dft", "known_error": "These runs use's own PAW data, which differ from the ground state's."}, "notes": ["The gradients are for atoms at rest. Vzz is the tensor's principal value of largest size. A coupling is the size of eQVzz/h, for the isotope's tabulated quadrupole moment Q (Stone, IAEA, INDC(NDS)-0833, 2021). A site's number counts its element's sites in the structure's order.", "Spin–orbit coupling is left out, which can move the gradients at and beside Ir. In our tests it moved some heavy elements' by next to nothing, and Bi's in Bi₂Se₃ by over half."], "caution": "Some of these results are doubtful; see the notes after them.", "values": {"sites": {"Mg": {"Vzz_1e21_V_per_m2": -0.1, "asymmetry": 0.91, "isotope": "25Mg", "quadrupole_coupling_size_MHz": 0.471, "highest_NQR_line_MHz": 0.126}, "Ir1": {"Vzz_1e21_V_per_m2": -2.72, "asymmetry": 0.13, "Vzz_axis": "along b", "isotope": "191Ir", "quadrupole_coupling_size_MHz": 53.7, "highest_NQR_line_MHz": 26.9}, "Ir2": {"Vzz_1e21_V_per_m2": 1.08, "asymmetry": 0.05, "Vzz_axis": "along b", "isotope": "191Ir", "quadrupole_coupling_size_MHz": 21.3, "highest_NQR_line_MHz": 10.6}, "Al1": {"Vzz_1e21_V_per_m2": 0.72, "asymmetry": 0.81, "isotope": "27Al", "quadrupole_coupling_size_MHz": 2.54, "highest_NQR_line_MHz": 0.693}, "Al2": {"Vzz_1e21_V_per_m2": -0.09, "asymmetry": 0.88, "isotope": "27Al", "quadrupole_coupling_size_MHz": 0.32, "highest_NQR_line_MHz": 0.086}, "Al3": {"Vzz_1e21_V_per_m2": -0.36, "asymmetry": 0.85, "isotope": "27Al", "quadrupole_coupling_size_MHz": 1.28, "highest_NQR_line_MHz": 0.347}}}, "structure": {"cell": {"a": 4.247, "b": 6.004, "c": 12.734}, "sites": [["Mg", "2a", 0, 0, 0], ["Ir", "4h", 0, 0.2431, 0.5], ["Ir", "8l", 0, 0.2535, 0.1693], ["Al", "2d", 0.5, 0, 0.5], ["Al", "4i", 0, 0, 0.3329], ["Al", "4j", 0.5, 0, 0.1641]], "relaxed_in": "r²SCAN", "starting_structure": "a calculated one from the Alexandria database"}, "ground_state": {"method": "r²SCAN", "program": "dft", "energy_above_hull_meV_per_atom": 0, "magnetic_order": "none"}, "notes_on_the_results": {"notes": ["At Ir1, a coarser mesh of k-points changes the gradient by 5%.", "At Ir2, a coarser mesh of k-points changes the gradient by 23%.", "By Löwdin's projections in the DFT code, Ir1's d orbitals hold 8.28 electrons, and dxy + dx²−y² − (dxz + dyz)/2 − dz² is 0.00, with z along the axis of Vzz; Ir2's d orbitals hold 8.23 electrons, and dxy + dx²−y² − (dxz + dyz)/2 − dz² is +0.01, with z along the axis of Vzz. These counts move charge from anions to cations, so they compare only between sites with like neighbours, and to about 0.03 electron. A positive imbalance makes Vzz more positive, but uneven p orbitals, which aren't counted, often outweigh it.", "The gradient at Ir1 and Ir2 is less sure than the known error says.", "At Mg, Al1, Al2 and Al3, a coarser mesh of k-points may change the gradient by up to a quarter, or by 0.04 × 10²¹ V/m² where it is small.", "Where the asymmetry is near 1, Vzz's sign and axis say little."]}, "run_times": {"this_property": ["r²SCAN single point with electric field gradients (12 atoms, 1,125 k-points): 58 s on 4 vCPUs (Intel Xeon).", "r²SCAN single point with electric field gradients on a coarser k-mesh as a check (12 atoms, 540 k-points): 30 s on 4 vCPUs (Intel Xeon).", "r²SCAN single point (12 atoms, 540 k-points): 30 s on 4 vCPUs (AMD EPYC).", "Together these used 7.9 vCPU-minutes."]}}